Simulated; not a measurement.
{"formula": "BaPd(SeO3)2", "space_group": "C2/c", "property": "Seebeck coefficient against doping and temperature", "of": {"carriers": "holes"}, "method": {"name": "Boltzmann equation at a constant relaxation time, on HSE06's bands with spin–orbit coupling, as our own script fitted them to its levels and r²SCAN's", "program": "The DFT code and BoltzTraP2 26.3.1", "known_error": "In our only tests with gaps over 1 eV in r²SCAN, on three oxides and TiCoSb, whose gaps reach 2.2 eV, it fell short of all 14 measured coefficients, typically by a third. Our checks add no k-points between the lines that a note describes, so a value can occasionally be off by several times what they show, above all where many bands cross near an edge, as in a supercell."}, "notes": ["Each mass is that of one parabolic band with as many holes and the same conductivity or Seebeck coefficient.", "The values without an axis are for grains of all orientations side by side. In so low a symmetry the axes are the conductivity's principal ones, which are found anew at each doping and temperature.", "While one sign of carrier conducts, the coefficient depends on how the relaxation time changes with energy, and not on its length. The second set of values has scattering in proportion to the density of states, which in doped crystals missed measurements by more, nearly always falling short, and sometimes had the wrong sign.", "The highest power factor is sought among the dopings of 10¹⁷ to 10²¹ per cm³ that give the coefficient the carriers' own sign, and leave the Fermi level within 0.5 eV of the gap.", "Doping only moves the Fermi level in the static crystal's bands, which is crude at 10²¹ per cm³. Phonon drag and polarons are left out, and whether the crystal can be so doped or so heated isn't calculated.", "The remaining notes are on the crystal's structure and ground state.", "In our tests on compounds of Rh, Ir, Pd, Pt or Au with oxygen or a halogen, the gap in r²SCAN was typically 30 to 50% narrower than HSE06's, which may itself be too wide."], "structure": {"cell": {"a": 8.332, "b": 5.212, "c": 15.933, "beta": 91.34}, "sites": [["Ba", "4e", 0, 0.034, 0.25], ["Pd", "4a", 0, 0, 0], ["Se", "8f", 0.1371, 0.4904, 0.0913], ["O", "8f", 0.0424, 0.217, 0.6023], ["O", "8f", 0.032, 0.2948, 0.4191], ["O", "8f", 0.1874, 0.4412, 0.1925]], "relaxed_in": "r²SCAN", "starting_structure": "a calculated one from the Materials Project"}, "values": {"net_doping_per_cm3": [1e+18, 1e+19, 1e+20, 1e+21], "seebeck_coefficient_microvolt_per_K": {"300 K": [576, 379, 190, 57], "600 K": [668, 470, 275, 106], "900 K": [719, 520, 324, 140]}, "seebeck_coefficient_with_scattering_by_density_of_states_microvolt_per_K": {"300 K": [524, 327, 141, 16], "600 K": [609, 411, 217, 54], "900 K": [662, 464, 268, 90]}, "seebeck_coefficient_by_axis_microvolt_per_K": {"best conducting": {"300 K": [573, 376, 188, 66], "600 K": [673, 475, 282, 120], "900 K": [731, 532, 336, 154]}, "second": {"300 K": [584, 387, 200, 63], "600 K": [678, 480, 285, 111], "900 K": [726, 528, 331, 143]}, "third": {"300 K": [573, 376, 184, null], "600 K": [642, 444, null, null], "900 K": [null, null, null, null]}}, "conductivity_over_relaxation_time_1e18_per_ohm_m_s": {"300 K": [0.014, 0.14, 1.3, 9.8], "600 K": [0.011, 0.11, 1.1, 8.5], "900 K": [0.0089, 0.089, 0.87, 7.2]}, "conductivity_over_relaxation_time_by_axis_1e18_per_ohm_m_s": {"best conducting": {"300 K": [0.021, 0.21, 2.0, 16], "600 K": [0.017, 0.17, 1.7, 14], "900 K": [0.014, 0.14, 1.4, 12]}, "second": {"300 K": [0.011, 0.11, 1.1, 8.9], "600 K": [0.0095, 0.094, 0.93, 7.8], "900 K": [0.0078, 0.078, 0.77, 6.6]}, "third": {"300 K": [0.0096, 0.095, 0.91, null], "600 K": [0.007, 0.07, null, null], "900 K": [null, null, null, null]}}, "fermi_level_below_the_valence_band_top_eV": {"300 K": [-0.11, -0.05, 0.02, 0.15], "600 K": [-0.28, -0.16, -0.04, 0.13], "900 K": [-0.48, -0.3, -0.12, 0.1]}, "conductivity_mass_in_electron_masses": {"300 K": [2.0, 2.0, 2.1, 2.9], "600 K": [2.5, 2.5, 2.6, 3.3], "900 K": [3.2, 3.2, 3.2, 3.9]}, "seebeck_mass_in_electron_masses": {"300 K": [1.9, 1.9, 1.9, 1.9], "600 K": [1.9, 1.9, 1.9, 1.9], "900 K": [1.9, 1.9, 1.9, 1.8]}, "highest_power_factor_over_relaxation_time_1e10_W_per_m_K2_s": {"300 K": 5.1, "600 K": 11, "900 K": 15}, "doping_at_that_power_factor_per_cm3": {"300 K": 2e+20, "600 K": 4e+20, "900 K": 6e+20}, "seebeck_coefficient_at_that_power_factor_microvolt_per_K": {"300 K": 146, "600 K": 165, "900 K": 177}, "gap_of_these_bands_eV": 3.4}, "ground_state": {"method": "r²SCAN", "program": "dft", "energy_above_hull_meV_per_atom": 0, "magnetic_order": "none"}, "notes_on_the_results": {"notes": ["The bands are r²SCAN's, corrected by a fit to HSE06's own levels at 36 k-points. Near the edges the fit misses a point that is left out of it by about 4 meV, on average.", "The bands have a gap of 3.40 eV, against a gap of 1.93 eV in r²SCAN with spin–orbit coupling.", "The sums count the calculated bands' states within 1.2 eV of the band edges, with BoltzTraP2's limit on the Fermi function's argument (fd._FD_XMAX) set to 60. For the second set, our script finds the mean squared velocity at each energy in bins of 0.005 meV, on up to eight randomly shifted k-meshes.", "BoltzTraP2 interpolated the bands from 723 k-points that symmetry leaves distinct, and misses further points near the edges by about 1 meV. The crystal's lattice planes lie up to 15.9 Å apart, so each k-point near a band edge was put on a line of 16 across the zone, at right angles to those planes. As a check, the sums were repeated with lines of half as many, and with a Fourier series that is smoother from one line to the next, each time with other random shifts. That changes the given tables of Seebeck coefficients and conductivities by 5% or less, with a coefficient's size taken as at least 86 μV/K and at most 500. Any that it changes by over 5%, or doesn't give, is null, as is an axis's coefficient wherever its conductivity is. So is any mass or power factor that rests on one, or itself changes by over 10%, or whose best doping isn't settled."]}, "run_times": {"this_property": ["r²SCAN+SOC single point with band energies, 5 runs (20 atoms, 24 k-points): from 14 s (bands at 6 k-points) to 49 s (bands at 77 k-points) on 16 vCPUs (AMD EPYC), summing to 2.8 min.", "Gaussian-process model of a hybrid's correction to the bands, 3 runs: 1 to 2 s each on 4 vCPUs (AMD EPYC), summing to 5 s.", "HSE06+SOC single point with band energies, 3 runs (20 atoms, 12 k-points, light settings): from 76 s (bands at 9 k-points) to 2.0 min (bands at 12 k-points) on 32 vCPUs (AMD EPYC), summing to 4.8 min.", "r²SCAN+SOC single point with band energies, 7 runs (20 atoms, 24 k-points): from 42 s (bands at 81 k-points) to 2.0 min (bands at 82 k-points) on 16 vCPUs (Intel Xeon), summing to 8.4 min.", "BoltzTraP2, band interpolation and Boltzmann transport, 3 runs (20 atoms, 9 bands): from 10 s (367 irreducible k-points) to 27 s (723 irreducible k-points) on 4 vCPUs (AMD EPYC), summing to 62 s.", "Together these used 5.6 vCPU-hours."]}}